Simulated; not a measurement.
{"formula": "AgSnO(AsO4)", "space_group": "C2/c", "property": "core-level shift in X-ray photoemission", "of": {"line": "As 3d", "reference": "arsenic, in space group 166"}, "method": {"name": "r²SCAN without spin–orbit coupling, with a core electron taken out of one atom in a supercell of 96 atoms, and the valence electrons relaxed (ΔSCF). Our own script subtracts the reference crystal's result", "program": "VASP 6.6.1, with our DFT code and pydefect 0.10.1 for a charged supercell's images", "known_error": "In our tests on 16 lines of oxides with a gap, 11 shifts were 0.4 to 1.5 eV above the measured ones, by 1.1 on average, and the others, which were Ti's and those of the narrow-gap Bi₂O₂Se, were up to 0.8 below them."}, "notes": ["The hole leaves the supercell charged. The screening part includes a correction of +0.47 eV for its periodic images, with the electrons' permittivity of 3.8 to 4.0 that our DFT code gives in r²SCAN.", "Where As is bonded to oxygen or fluorine, as here, its line is less sure than usual. In our tests on oxides, a second code's shifts differed from VASP's by 0.3 to 0.5 eV.", "Counted from the valence band's top, as the known error's measurements of such crystals are too, a shift tells as much of that top as of the atom's charge. Counted from the Fermi level, as most spectra are, the line would lie higher by up to that top's real distance from the conduction band. The top is r²SCAN's, whose error differs between kinds of state, so a small shift between two crystals with unlike tops may be the functional's.", "A positive shift is a higher binding energy than the reference's. The initial-state part is from the level's depth in the ground state, and the screening part is positive where the hole is screened less well than in the reference. Satellites, vibrations and surfaces are left out.", "The level's depth is from the crystal's own cell, and the screening part from two runs of the supercell with the same settings, with the hole and without. There the hole's atom is a species of its own, and the others may have softer PAW files.", "The reference was calculated at its measured structure.", "The remaining notes are on the crystal's structure and ground state.", "r²SCAN puts Cu's and Ag's filled d levels too high, so such a compound's gap is typically 0.8 to 1.5 eV too narrow, and can close."], "caution": "Some of these results are doubtful; see the notes after them.", "structure": {"cell": {"a": 6.998, "b": 9.05, "c": 7.32, "beta": 114.95}, "sites": [["Ag", "4e", 0, 0.3321, 0.25], ["Sn", "4a", 0, 0, 0], ["As", "4e", 0, 0.6819, 0.25], ["O", "4e", 0, 0.0788, 0.25], ["O", "8f", 0.1032, 0.2114, 0.6235], ["O", "8f", 0.1838, 0.4315, 0.9159]], "relaxed_in": "r²SCAN", "starting_structure": "a calculated one from the Alexandria database"}, "values": {"binding_energy_from_the_valence_band_top_eV": 43.41, "binding_energy_shift_eV": 1.71, "initial_state_part_eV": 0.39, "screening_part_eV": 1.32, "counted_from": "the valence band's top", "reference_counted_from": "the Fermi level"}, "ground_state": {"method": "r²SCAN", "program": "our DFT code", "energy_above_hull_meV_per_atom": 2, "magnetic_order": "none"}, "notes_on_the_results": {"notes": ["In the supercell of the reference, arsenic, the hole raises the Fermi level by 0.2 eV, so these energies may all be too low by up to that much."]}, "run_times": {"this_property": ["Our DFT code, r²SCAN DFPT permittivity and Born charges with their ground state (16 atoms, 180 k-points, further k-points of its own for the field's response): 78 s on 16 vCPUs (AMD EPYC).", "pydefect, image-charge correction: 2 s on 4 vCPUs (AMD EPYC).", "Its runs, timed or not, include those on its reference."]}}